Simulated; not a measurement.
{"formula": "ZnSnP2", "space_group": "P-4m2", "property": "spin–orbit splittings at the band edges", "method": {"name": "r²SCAN with spin–orbit coupling", "program": "dft", "known_error": "In our tests on 11 semiconductors with no atom heavier than tellurium, r²SCAN's split-off energies were typically 5% under the measured ones (in Carrier and Wei, arXiv:cond-mat/0403409), while its gaps are usually too narrow, and its spin splittings have had only one test against measurement (Sakano et al., arXiv:1205.3005)."}, "notes": ["The bands, and so the gap, were made self-consistent with spin–orbit coupling, with no atom moved."], "values": {"r²SCAN_gap_without_the_coupling_eV": 0.86, "r²SCAN_gap_with_the_coupling_eV": 0.84, "valence_top_at": "Γ", "conduction_bottom_at": "R", "valence_split_off_energy_eV": 0.08, "valence_spin_splitting_meV": 0, "valence_spin_splitting_coefficient_α_eV_Å": "under 0.05", "conduction_spin_splitting_meV": 0, "conduction_spin_splitting_coefficient_α_eV_Å": 0.11}, "measured": ["Measured on ZnSnP2 (I-42d): band gap 1.66 eV (298 K, direct).", "Measured on ZnSnP2 (chalcopyrite, I-42d): band gap 1.45 eV."], "structure": {"cell": {"a": 4.004, "c": 5.634}, "sites": [["Zn", "1a", 0, 0, 0], ["Sn", "1c", 0.5, 0.5, 0.5], ["P", "2g", 0, 0.5, 0.2269]], "relaxed_in": "r²SCAN", "starting_structure": "a calculated one from the Alexandria database"}, "ground_state": {"method": "r²SCAN", "program": "dft", "energy_above_hull_meV_per_atom": 0, "magnetic_order": "none"}, "notes_on_the_results": {"notes": ["Without the coupling, the valence edge at Γ has three levels within 91 meV. With it, the second pair of levels there lies 28 meV lower than the first, and the third 134 meV lower. That fits one threefold level which the crystal field has split, with a split-off energy of 80 meV, though the levels' orbitals weren't examined.", "Without the coupling, the conduction edge isn't a threefold level that lies clear of the other bands, so it gets no split-off energy.", "Spins at the valence edge: the band's two branches lie within 1 meV of each other. Near Γ they have no splitting that is linear in k, or one with a coefficient under 0.05 eV Å.", "Spins at the conduction edge: the band's two branches lie within 1 meV of each other. Near R they part by 2αk, with a linear coefficient α of 0.11 eV Å along [0 1 0], 0.08 along [1 0 0], and next to nothing at right angles to both. The spins circle round the point at right angles to k, in Rashba's pattern. Their component along any one axis makes up at most 67% of their squared length, with each direction of k weighted by its splitting squared. By the same measure, Rashba's pattern makes up 97%. The points that are equivalent to it, or nearly, have other axes, and over them all the share is 50%.", "The remaining notes are on the crystal's structure and ground state.", "At its size, the gap in r²SCAN is typically 20 to 40% too narrow, by our tests, and can be under half the real one."]}, "run_times": {"this_property": ["r²SCAN+SOC single point with band energies (4 atoms, 150 k-points, with a search for the band edges over many further k-points): 8 s on 16 vCPUs (AMD EPYC)."]}}